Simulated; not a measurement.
{"formula": "AgIn5Se8", "space_group": "C2", "property": "relaxed structure and formation energy", "method": {"name": "r²SCAN+rVV10", "program": "dft"}, "notes": ["A learned potential took the relaxation's first steps, and DFT finished it. No distortion of lower symmetry was looked for, except any that an order of spins or orbitals brings, so the crystal may be unstable against one.", "The hull is built from a list of measured and predicted phases of these elements, in the same method. Most of those were relaxed by a learned potential and then loosely by DFT, which in a few left the potential's cell as it was.", "In our tests the cohesive energies of 22 transition metals missed by 0.4 eV per atom on average, and a compound carries its elements' errors in proportion.", "A label such as In1 counts that element's sites, in the structure's order.", "The formation energy is relative to fcc Ag, fcc In and trigonal Se.", "The relaxed crystal is itself among the listed phases, one from the Materials Project.", "r²SCAN+rVV10 puts Cu's and Ag's filled d levels too high, so such a compound's gap is typically 0.6 to 1.1 eV too narrow, and can close."], "caution": "Some of these results are doubtful; see the notes after them.", "values": {"formation_energy_eV_per_atom": -0.626, "energy_above_hull_meV_per_atom": 1, "cohesive_energy_eV_per_atom": 3.34, "band_gap_eV": 0.57, "gap_is_direct": true, "least_direct_gap_eV": 0.57, "density_g_per_cm3": 5.5, "volume_Å3_per_atom": 28.32, "magnetic_order": "none", "dimensions_of_bonding": 3, "is_polar": true, "nearest_neighbours_Å": {"In–Se": 2.55, "Ag–Se": 2.62}, "neighbours": {"Ag": "4 Se (2 at 2.62 and 2 at 2.63 Å) [AgSe₄ tetrahedron, angles 102 to 114°]", "In1, In2, In3 and In4": "4 Se at 2.55 to 2.67 Å [InSe₄ tetrahedron, angles 100 to 120°]", "Se1 and Se3": "3 In at 2.61 to 2.67 Å", "Se2 and Se4": "2 In at 2.55 to 2.56 Å and 1 Ag at 2.62 to 2.63 Å"}, "shortest_distances_of_other_pairs_Å": {"In–In": 3.93, "Ag–In": 3.97}, "lowest_mixture_of_other_formulas": [{"formula": "AgIn3Se5", "space_group": "P1", "share_of_atoms": 0.643, "formation_energy_eV_per_atom": -0.6, "structure_is_by_analogy": true}, {"formula": "In2Se3", "space_group": "I4_1/amd", "share_of_atoms": 0.357, "formation_energy_eV_per_atom": -0.674, "structure_is_by_analogy": true}], "energy_above_that_mixture_meV_per_atom": 1}, "measured": ["Measured on AgIn5Se8 (P-42m): band gap 1.1 eV (polycrystal, UV-vis absorption edge).", "Measured on In5AgSe8 (P-42m): volume 27.86 Å³/atom (diffraction)."], "structure": {"cell": {"a": 8.262, "b": 11.597, "c": 8.277, "beta": 90.41}, "sites": [["Ag", "2a", 0, 0, 0], ["In", "2a", 0, 0.4817, 0], ["In", "2b", 0, 0.0072, 0.5], ["In", "2b", 0, 0.4913, 0.5], ["In", "4c", 0.2372, 0.2434, 0.2421], ["Se", "4c", 0.0151, 0.6276, 0.2482], ["Se", "4c", 0.0326, 0.1357, 0.7487], ["Se", "4c", 0.2439, 0.8601, 0.4807], ["Se", "4c", 0.246, 0.8565, 0.0235]], "relaxed_in": "r²SCAN+rVV10", "before_relaxation": {"source": "a calculated one from the Materials Project", "space_group": "C2", "cell": {"a": 8.345, "b": 11.701, "c": 8.361, "beta": 90.4}, "sites": [["Ag", "2a", 0, 0, 0], ["In", "2a", 0, 0.4844, 0], ["In", "2b", 0, 0.0082, 0.5], ["In", "2b", 0, 0.4946, 0.5], ["In", "4c", 0.2359, 0.2456, 0.2433], ["Se", "4c", 0.0113, 0.6289, 0.2485], ["Se", "4c", 0.0285, 0.1343, 0.7487], ["Se", "4c", 0.2454, 0.8637, 0.4836], ["Se", "4c", 0.2476, 0.8596, 0.0188]]}}, "notes_on_the_results": {"notes": ["With a gap as narrow as this crystal's, r²SCAN+rVV10 can put the wrong valley lowest, as it does in Ge.", "Through its 4 Se, Ag shares corners with 8 In. Through their 4 Se, In1, In2 and In4 each share corners with 2 Ag and 6 In (In–Se–In 100 to 108°). Through its 4 Se, In3 shares corners with 8 In (In–Se–In 102 to 106°).", "Another structure of this formula, one built by analogy with a form of AgIn₅S₈, in space group F-43m, lies 4 meV per atom below the crystal, which counts as a tie, and its volume is about 8% smaller.", "Another structure of this formula, a measured one (COD 1509418) in space group P-42m, lies 2 meV per atom above the crystal, which counts as a tie, and has nearly the same volume.", "No moments survive from a start with parallel spins.", "The band gap is direct, at Γ."], "on_the_method": {"known_error": "On compounds with a large volume per atom in our tests, it missed measured formation enthalpies by 0.06 eV per atom and volumes by 1.7% on average. Its competing phases and elements may have used any of our builds. Put on one zero, their energies agreed within 0.13 meV per atom in nine of ten, but about one magnetic run in fifty ended in another state."}}, "run_times": {"relaxation_and_ground_state": ["The learned potential PET-MAD, first guess at the structure, which DFT may not use (14 atoms): 16 s on 4 vCPUs (AMD EPYC).", "r²SCAN+rVV10 single point (14 atoms, 24 k-points, spin-polarised): 27 s on 4 vCPUs (AMD EPYC).", "r²SCAN+rVV10 single point (14 atoms, 128 k-points): 19 s on 16 vCPUs (AMD EPYC).", "r²SCAN+rVV10 relaxation (14 atoms, 48 k-points, 6 steps): 23 s on 16 vCPUs (AMD EPYC).", "r²SCAN+rVV10 single point with band energies, 2 runs (14 atoms, 63 k-points): 14 s (bands at 5 k-points) and 30 s (bands at 113 k-points) on 16 vCPUs (AMD EPYC).", "Together these used 26 vCPU-minutes."]}}